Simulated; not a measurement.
{"formula": "Na4Y3VO8", "space_group": "C2/m", "property": "effective masses", "method": {"name": "r²SCAN+U without spin–orbit coupling or phonons, as the bare bands' conductivity masses, averaged over each edge's carriers at 300 K", "program": "The DFT code and BoltzTraP2 26.3.1"}, "notes": ["A carrier's mass is the harmonic mean over directions.", "The distance to the next band is the least at one k-point, among the states within 0.1 eV of the edge.", "The moments are held in their order, which a real crystal may have lost at 300 K. Another order, even of nearly the same energy, can halve or double a heavy mass.", "Values are capped at 50 mₑ. A heavier mass is only rough, and the interpolation's noise can make it far too light.", "The calculated cell is nearly 8 copies of a smaller one. That folds the bands, so the next band can be the same one, brought from another wavevector.", "These masses can depend strongly on the U, and with the same U two codes differed by a quarter in one of our tests. Real carriers in such a crystal may hop as small polarons, which are left out.", "The remaining notes are on the crystal's structure and ground state.", "In our tests on oxides, the gap in r²SCAN with a U missed measured ones by 0.5 eV on average, and was about as often too wide as too narrow.", "r²SCAN+U can choose the wrong magnetic order, or give one to a crystal that really has none."], "caution": "Some of these results are doubtful; see the notes after them.", "values": {"electron_mass_mₑ": 5.4, "electron_masses_by_direction_mₑ": {"along b": 2.6, "along c": 5.8, "normal to the bc plane": "over 50"}, "electron_density_of_states_mass_mₑ": 5.4, "effective_density_of_conduction_states_at_300_K_per_cm3": 3.2e+20, "distance_to_the_next_conduction_band_of_its_spin_eV": 1.08, "hole_mass_mₑ": "over 50", "hole_masses_by_direction_mₑ": {"along b": 43, "at 15° from a": "over 50", "at 15° from the normal to the ab plane": "over 50"}, "hole_density_of_states_mass_mₑ": 25, "effective_density_of_valence_states_at_300_K_per_cm3": 3.1e+21, "distance_to_the_next_valence_band_of_its_spin_eV": 0.0}, "structure": {"cell": {"a": 11.496, "b": 6.605, "c": 6.666, "beta": 124.88}, "sites": [["Na", "2a", 0, 0, 0], ["Na", "2b", 0, 0.5, 0], ["Na", "4e", 0.25, 0.25, 0], ["Y", "2c", 0, 0, 0.5], ["Y", "4f", 0.25, 0.25, 0.5], ["V", "2d", 0, 0.5, 0.5], ["O", "4i", 0.2376, 0, 0.7153], ["O", "4i", 0.2638, 0, 0.2828], ["O", "8j", 0.0089, 0.2689, 0.2955]], "relaxed_in": "r²SCAN+U (U = 1 eV on V)", "starting_structure": "a calculated one from the Alexandria database"}, "ground_state": {"method": "r²SCAN+U", "program": "dft", "energy_above_hull_meV_per_atom": 59, "magnetic_order": "antiferromagnetic"}, "notes_on_the_results": {"notes": ["Electrons: 2.61 mₑ along b, 5.79 along c and 350 normal to the bc plane, with a harmonic mean of 5.38. Their density-of-states mass, with all bands and valleys, is 5.42 mₑ. At the edge's own wavevector, the next band of its spin lies 1.09 eV higher. Among the states within 0.1 eV of the edge, that vertical distance falls to about 1.08 eV.", "Holes: 42.6 mₑ along b, 93 at 15° from a and 210 at 15° from the normal to the ab plane, with a harmonic mean of 77. Their density-of-states mass, with all bands and valleys, is 24.6 mₑ. At the edge's own wavevector, the next band of its spin lies 0.09 eV lower. Among the states within 0.1 eV of the edge, that vertical distance falls to zero.", "The gap of these bands, 1.67 eV, is well under HSE06's, 3.19, but HSE06 can overstate the gaps of such compounds, so either may be the nearer."], "on_the_method": {"known_error": "We have no test on magnets or on bands as narrow as its electrons' and holes', whose masses depend strongly on the functional and the U, and whose real carriers often hop as small polarons."}}, "run_times": {"this_property": ["r²SCAN+U single point with band energies, 4 runs (32 atoms, 100 k-points, spin-polarised): from 53 s (bands at 45 k-points) to 3.2 min (bands at 320 k-points) on 16 vCPUs (Intel Xeon), summing to 8.3 min.", "BoltzTraP2, band interpolation and Boltzmann transport (32 atoms, 6 bands, 178 irreducible k-points): 4 s on 4 vCPUs (AMD EPYC).", "Together these used 2.2 vCPU-hours."]}}